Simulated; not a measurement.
{"step": "PF2O* → PF2* + O*", "face": "Co(0001)", "about": "Part of a network of reactions for the thermal atomic layer deposition of Co on itself. The slab was cut from the crystal at rev-vdW-DF2's lattice (a = 2.478, c = 4.003 Å), and is 6.0 Å thick, with its lowest 50% of atoms held. It's a magnet in rev-vdW-DF2, with up to 1.7 μB on an atom, and the learned potentials that proposed its structures take no spin. In rev-vdW-DF2's tests of this slab with Cl, CO and an adatom, a finer k-mesh than the energies' moved an energy of adsorption by up to 0.02 eV (1.2%), a wider cell (where the site was the same) by 0.01 eV (0.7%), and more held layers by 0.02 eV (0.9%), where the percentages are of those energies' mean size. r²SCAN+rVV10 makes the clean slab a stronger magnet than rev-vdW-DF2 does (1.80 μB an atom against 1.67), and can stand apart on it: counted from CH₄ and H₂, it puts a C atom 0.67 eV higher, against at most 0.13 on the pure metals without spin.", "method": "Plane-wave PAW DFT in our DFT code. rev-vdW-DF2 made the structures and vibrations, from starts that learned potentials proposed, and r²SCAN+rVV10, optB88-vdW and RPBE are single points on those structures. optB88-vdW is close kin to rev-vdW-DF2, so their agreement shows little, and RPBE has no dispersion, so it binds large fragments too weakly. A star marks what is adsorbed. Each fragment is alone in its cell on a clean face, where a film that grows is crowded and rough. Energies are electronic, with no zero-point energy unless they say so. The slab is Co64, with its lowest 32 atoms held, in a cell of 0.85 nm² by 22.5 Å, with a dipole correction. Its k-mesh is 2×2 shifted for structures and 3×3 shifted for energies, which are extrapolated from a Gaussian smearing of 0.2 eV. Each energy had a search for lower electronic states. rev-vdW-DF2's also tested for a magnet, and the other methods have spin only where it found one. Wavenumbers are with the slab held still, so by the reduced mass the stretch of a bond to one of its atoms is too low, by up to about half where that atom is much the lighter. Reactants and products are each at their lowest found, and apart, from runs that aren't among those timed here. Atoms count as bonded within 1.22 times the sum of their covalent radii plus 0.1 Å, and hollows of different stacking aren't told apart.", "search": "The learned potential PET-MAD began 18 scans and 40 guesses with the bonds half made, and refined the lowest, which it also tried at 24 other places. Another learned potential climbed from 32 copies of the lowest tops. DFT tried 4 of the lowest paths, and a lower one may exist. Moves between sites and conformers are taken to be faster than the step. One calculator jumped between all these structures, which is the likely cause of any warning on its trajectory's energy.", "known_errors": ["Against 15 barriers of small molecules on Ru, Rh, Ir and NiAl, derived from measurements (three are those of functionals that match molecular beams, one of them RPBE), the mean absolute error was 0.41 eV (46% of the mean size) in rev-vdW-DF2, 0.50 (55%) in r²SCAN+rVV10, 0.35 (39%) in optB88-vdW and 0.16 (18%) in RPBE. On average rev-vdW-DF2 put the 7 from the gas 0.56 eV (77%) too low, the 5 splittings on the surface 0.29 eV (31%) too low and the 3 recombinations 0.28 eV (22%) too high. In rev-vdW-DF2, 29 differences between them of over 0.2 eV (0.87 on average) were 58% off, and 86% had the right sign. So rev-vdW-DF2 missed our pass mark (0.2 eV and 25%, with differences under 50% off and 85% right in sign). RPBE met it. Trends between faces are barely tested. No measured case had a halogen, a precursor or a large ligand, or was on Mo or a silicide.", "A random 162 steps were searched again on PET-MAD alone, about three times as hard and from another seed. In rev-vdW-DF2 its top was over 0.1 eV lower (about 14% of a typical barrier) in 24, and that much higher in 11. Only 10 of the lower ones were converged saddles that lead to the products, and those were at most 0.5 eV lower.", "As a test of the program alone, VASP made r²SCAN+rVV10 single points on the same structures for 1099 steps of smaller fragments without spin. Its barriers differed from our DFT code's by a mean 0.004 eV (0.6% of their mean size), and by at most 0.03."], "outcome": "The top is a saddle that was converged on DFT's forces, with a negative curvature along its mode. DFT relaxations from its two sides gave the structures before and after it. Those could stop at 0.05 eV/Å, so either may be a shelf and no true minimum.", "top_above_the_reactants_eV": {"rev-vdW-DF2": 1.06, "r²SCAN+rVV10": 1.26, "optB88-vdW": 1.12, "RPBE": 1.22, "range": "0.20 eV, 17% of their mean size (0.20 eV without RPBE)"}, "reaction_energy_eV": {"rev-vdW-DF2": 0.12, "r²SCAN+rVV10": 0.42, "optB88-vdW": 0.15, "RPBE": 0.24, "range": "0.30 eV, 129% of their mean size (0.30 eV without RPBE)", "signs": "agree"}, "rates": {"about": "By transition-state theory, at kT/h over the highest in free energy of the top and the two sides, with no tunnelling, diffusion or count of equivalent paths. Where two fragments meet, a constant is per site, and is to be multiplied by both coverages. The adsorbate's atoms vibrate harmonically on a rigid slab, with imaginary modes and those under 50 cm⁻¹ raised to that, which understates the entropy of what is loosely bound.", "°C": [200, 300, 400], "forward": {"rev-vdW-DF2_zero_point_change_to_the_top_eV": -0.05, "rev-vdW-DF2_prefactor_over_the_top_at_300_°C_per_s": "3.2e+12", "log10_rate_constant_per_s": {"rev-vdW-DF2": [1.6, 3.6, 4.9], "r²SCAN+rVV10": [-0.4, 1.9, 3.5], "optB88-vdW": [1.1, 3.1, 4.5], "RPBE": [-0.1, 2.1, 3.7], "range": [2.0, 1.7, 1.4], "range_without_RPBE": [2.0, 1.7, 1.4]}}, "backward": {"rev-vdW-DF2_zero_point_change_to_the_top_eV": -0.02, "rev-vdW-DF2_prefactor_over_the_top_at_300_°C_per_s": "3.8e+12", "log10_rate_constant_per_s": {"rev-vdW-DF2": [2.7, 4.4, 5.7], "r²SCAN+rVV10": [3.8, 5.4, 6.5], "optB88-vdW": [2.5, 4.3, 5.5], "RPBE": [2.3, 4.1, 5.4], "range": [1.5, 1.3, 1.1], "range_without_RPBE": [1.3, 1.1, 1.0]}}}, "in_rev-vdW-DF2": {"apart": {"PF2O*": "O to 2 Co; P to 3 Co", "PF2*": "P to 4 Co", "O*": "O to 3 Co"}, "along_the_path": {"before": {"eV_against_the_top_on_the_structures_mesh": -1.01, "parting_O1–P2_Å": 1.57, "bonded": "O to 2 Co; P to 3 Co"}, "top": {"eV_against_the_top_on_the_structures_mesh": 0.0, "parting_O1–P2_Å": 2.12, "bonded": "O to 3 Co; P to 2 Co"}, "after": {"eV_against_the_top_on_the_structures_mesh": -0.42, "parting_O1–P2_Å": 2.75, "bonded": "O to 3 Co; P to 3 Co"}}, "at_the_top": {"bonds_to_the_slab_Å": {"O1–Co(s)": [1.9, 1.94, 1.96], "P2–Co(s)": [2.09, 2.25]}, "own_bonds_Å": {"O1–P2": 2.12, "P2–F3": 1.59, "P2–F4": 1.6}, "bader_charge_e": -0.87, "bader_charges_e": {"O1": -0.96, "P2": 1.67, "F3": -0.78, "F4": -0.79}, "work_function_eV": {"clean": 5.21, "with_it": 5.48}, "d_band_centre_of_the_bonded_atoms_when_clean_eV": -1.39, "moment_of_the_cell_μB": {"clean": 106.89, "with_it": 105.75}, "largest_move_of_a_slab_atom_Å": 0.12, "wavenumbers_cm-1": "223i 83 103 136 205 215 263 335 423 459 746 802", "structure_Å": "O1 0.00 0.00 1.31; P2 -1.42 1.49 1.81; F3 -1.77 0.50 3.01; F4 -0.99 2.67 2.81; Co(s) 0.04 1.54 0.10; Co(s) 1.28 -0.67 0.07; Co(s) -1.28 -0.70 0.04; Co(s) -2.54 1.53 0.06"}}, "run_times": ["a search for a fragment's poses with the learned potential PET-MAD (68 atoms): 916 s on 16 vCPUs (AMD EPYC).", "a search for a step's saddles with the learned potential PET-MAD (68 atoms): 1,295 s on 16 vCPUs (AMD EPYC).", "rev-vdW-DF2 search for a saddle and its ends in our DFT code, with the learned potential PET-MAD choosing the steps, 2 runs (68 atoms): 734 to 2,471 s each on 16 vCPUs (Intel Xeon).", "rev-vdW-DF2 relaxation of a slab in our DFT code (64 atoms): 82 s on 16 vCPUs (Intel Xeon).", "rev-vdW-DF2 single point on a slab in our DFT code, with a search for lower electronic states, 3 runs (64 to 68 atoms): 138 to 294 s each on 16 vCPUs (AMD EPYC, Intel Xeon).", "r²SCAN+rVV10 single point on a slab in our DFT code, with a search for lower electronic states, 2 runs (64 to 68 atoms): 241 to 307 s each on 16 vCPUs (AMD EPYC, Intel Xeon).", "optB88-vdW single point on a slab in our DFT code, with a search for lower electronic states, 2 runs (64 to 68 atoms): 277 to 287 s each on 16 vCPUs (Intel Xeon).", "RPBE single point on a slab in our DFT code, with a search for lower electronic states, 2 runs (64 to 68 atoms): 124 to 235 s each on 16 vCPUs (AMD EPYC, Intel Xeon).", "searches for saddles and their ends with a learned potential, and not DFT (68 atoms): 8 s on one shared H100.", "rev-vdW-DF2 force constants of an adsorbate by finite differences in our DFT code (68 atoms): 707 s on 16 vCPUs (AMD EPYC)."]}